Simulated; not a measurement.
{"formula": "CaLa3N4", "space_group": "Pm-3m", "property": "magnetic ground state among collinear orders", "method": {"name": "r²SCAN", "program": "dft", "known_error": "On metals with no moment on V to Ni or in an f shell in our tests, it told rightly whether a magnet has a net moment or is an antiferromagnet in 4 of 7, gave moments to 7 of 18 that have no magnetic order, and made weak magnets' moments several times too large. Its competing phases and elements may have used any of our builds. Put on one zero, their energies agreed within 0.13 meV per atom in nine of ten, but about one magnetic run in fifty ended in another state."}, "notes": ["The moments are spins alone, and a site's is that within a sphere whose radius is about 0.4 of its atom's shortest bond.", "A label such as N1 counts that element's sites, in the structure's order."], "caution": "Some of these results are doubtful; see the notes after them.", "values": {"magnetic_order": "ferromagnetic", "kind_of_order_is_decided_in_this_method": false, "net_moment_μB_per_formula_unit": 0.96, "magnetisation_T": 0.079, "site_moments_μB": {"N1": 0.05, "N2": 0.28}, "spin_polarisation_at_fermi_level_percent": -79, "list_of_orders": [{"order": "parallel spins", "energy_meV_per_magnetic_atom": 0}, {"order": "spins opposed in 2/3 of the N2–N2 pairs at 3.68 Å and none at 5.21 Å", "energy_meV_per_magnetic_atom": 0.4}, {"order": "spins opposed in 1/3 of the N2–N2 pairs at 3.68 Å and 1/3 at 5.21 Å", "energy_meV_per_magnetic_atom": 4.2}, {"order": "spins opposed in 2/3 of the N2–N2 pairs at 3.68 Å and 1/3 at 5.21 Å", "energy_meV_per_magnetic_atom": 4.6}]}, "structure": {"cell": {"a": 5.208}, "sites": [["Ca", "1a", 0, 0, 0], ["La", "3c", 0, 0.5, 0.5], ["N", "1b", 0.5, 0.5, 0.5], ["N", "3d", 0.5, 0, 0]], "relaxed_in": "r²SCAN", "starting_structure": "a calculated one from the Alexandria database"}, "ground_state": {"method": "r²SCAN", "program": "dft", "energy_above_hull_meV_per_atom": 72}, "notes_on_the_results": {"notes": ["By their coarse meshes of k-points, the list's energies can be several meV off.", "The polarisation is averaged over about 0.1 eV, and is negative since it favours the minority spin.", "The magnetic order is undecided, since the lowest states are too close to rank with confidence. One of them has a net moment of 0.3 μB per formula unit, and the values are for another. DFT often gives a metal weak moments that the real one lacks, so this one's may not be real.", "This is the lowest state found from seven collinear starts. The list's distances and energies, per magnetic atom, are from rougher runs with fewer k-points, on the structure relaxed from parallel spins. With the full k-points, and relaxed only where that promised a gain, the best other state lies 0.4 meV per magnetic atom higher. The list leaves out further states, from +8.3 up. The atoms that count as magnetic here are 3/4 of the N.", "It isn't a half-metal: the majority spin has a gap of 0.74 eV, but the Fermi level lies 0.08 eV below it."]}}